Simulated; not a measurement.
{"formula": "Ga0.625V0.375N", "space_group": "P6_3mc", "property": "random alloy", "of": {"alloy": "Ga1-xVxN", "x": 0.375}, "method": {"name": "r²SCAN on a special quasirandom cell of 64 atoms, at 0 K and without the entropy of mixing; the gap is HSE06's without spin–orbit coupling, from that cell's highest filled level to its lowest empty one", "program": "The DFT code, and icet 4.0 for the arrangement", "known_error": "In our tests on 44 magnetic insulators of 3d metals, HSE06 missed the measured gap, mostly an edge of absorption, by 0.7 eV on average, and was usually too wide."}, "notes": ["The gap is that of one small arrangement, whose outermost levels may lie on a few atoms, so it can differ in a larger cell.", "The cell's spins were started in the antiferromagnetic order that was found for VN. No other start was tried, so a lower state may exist, and a real alloy's spins may be disordered. The mixing energy is taken from each end member's own lowest state, which for GaN has no moments.", "Without a U, r²SCAN's gap in a compound with moments on an open d shell can be several times too narrow, or missing.", "HSE06 can hold up the moments of an open d shell, and open a false gap in a compound that is really a metal, or make a real gap far too wide.", "r²SCAN can choose the wrong magnetic order for an end member, or give one to a crystal that really has none.", "The distances are means over each shared site's 4 nearest atoms.", "The formation energy is relative to α-Ga, bcc V and N₂ molecules.", "Our list of phases has no other structure of this formula, so none was compared."], "structure": {"cell": {"a": 3.226, "c": 5.157}, "sites": [[{"Ga": 0.625, "V": 0.375}, "2b", "1/3", "2/3", 0], ["N", "2b", "1/3", "2/3", 0.3827]], "relaxed_in": "r²SCAN", "starting_structure": "one between the relaxed GaN and VN, both begun in the structure of GaN, which is a calculated one from the Materials Project"}, "values": {"band_gap_eV": 1.84, "mixing_energy_meV_per_atom": 174.2, "interaction_parameter_eV_per_shared_site": 1.486, "formation_energy_eV_per_atom": -0.687, "net_spin_moment_μB_per_atom": null, "mean_sizes_of_spin_moments_in_atomic_spheres_μB": {"V": 1.39}, "density_g_per_cm3": 5.48, "volume_Å3_per_atom": 11.62, "volume_above_vegards_law_percent": 5.9, "mean_nearest_neighbour_distances_Å": {"Ga–N": 1.95, "V–N": 1.98}}, "ground_state": {"method": "r²SCAN", "program": "dft", "energy_above_hull_meV_per_atom": 229}, "notes_on_the_results": {"notes": ["VN relaxes far from this structure, into space group P6_3/mmc, and the mixing energy and Vegard's law are taken from that form.", "Among measured and predicted phases the hull is of GaN (P6_3mc) and VN (P-6m2), and lies 55 meV per atom below those end members.", "The cell's net moment of 0.06 μB per atom doesn't count as a value, since it depends on how this one arrangement shares the atoms between the two directions of spin.", "The structure is the supercell's average, in GaN's symmetry, and the atoms lie up to 0.10 Å from its sites. A learned potential took the relaxation's first steps, and DFT finished it."]}, "run_times": {"this_property": ["r²SCAN single point, 36 runs: from 2 s (4 atoms, 1,008 k-points, light settings) to 2.8 min (8 atoms, 576 k-points, spin-polarised, light settings) on 4 vCPUs, summing to 12 min.", "r²SCAN single point, 6 runs (spin-polarised): from 9 s (8 atoms, 540 k-points, light settings) to 32 min (64 atoms, 5×5×5 k-mesh) on 16 vCPUs, summing to 34 min.", "r²SCAN relaxation, 11 runs: from 8 s (4 atoms, 1,029 k-points, 5 steps) to 53 s (4 atoms, 1,089 k-points, spin-polarised, 6 steps) on 4 vCPUs, summing to 4.6 min.", "r²SCAN relaxation, 12 runs: from 9 s (4 atoms, 6,400 k-points, 6 steps) to 20 min (64 atoms, 4×4×4 k-mesh, spin-polarised, 3 steps) on 16 vCPUs, summing to 46 min.", "r²SCAN single point with band energies, 2 runs (4 atoms, 245 k-points): 5 s (bands at 3 k-points) and 13 s (bands at 125 k-points) on 4 vCPUs (Intel Xeon).", "r²SCAN single point with band energies, 3 runs (spin-polarised): from 36 s (4 atoms, 6,400 k-points, bands at 390 k-points) to 28 min (64 atoms, 5×5×5 k-mesh, bands at 132 k-points) on 16 vCPUs (AMD EPYC), summing to 51 min.", "The learned potential PET-OMat, first guess at the structure, which DFT may not use (4 atoms): 8 s on 4 vCPUs (Intel Xeon).", "The learned potential PET-OMat, relaxations of the shaken end members, with the choice of their supercell (64 atoms): 19 s on 4 vCPUs (AMD EPYC).", "icet and the learned potential PET-OMat, search for a special quasirandom structure, and its relaxation to start DFT from (64 atoms): 36 s on 4 vCPUs (AMD EPYC).", "r²SCAN relaxation, unconverged (64 atoms, 4×4×4 k-mesh, spin-polarised, 6 steps): 33 min on 16 vCPUs (AMD EPYC).", "HSE06 single point with band energies (64 atoms, 8 k-points, bands at 5 k-points, spin-polarised): 25 min on 32 vCPUs (AMD EPYC).", "Together these used 58 vCPU-hours.", "Its runs, timed or not, include those on its pure end members."]}}